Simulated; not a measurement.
{"formula": "Cs2ZrTe3O12", "space_group": "R-3m", "property": "band gap", "method": {"name": "HSE06, without phonons or spin–orbit coupling, but for the values that name the coupling", "program": "dft", "known_error": "In our tests on 150 semiconductors to which it gave 1 to 4 eV, HSE06 missed the measured gap by 0.3 eV on average, and was up to about 1 eV too narrow in ionic ones."}, "notes": ["HSE06's band edges were sought on its k-mesh, at points where the ground state's bands lie at or near their edges, and where its own levels pointed to a narrower gap. So a place that symmetry doesn't fix is usually taken from those bands, and is only rough.", "The change that spin–orbit coupling makes to the gap is from HSE06 made self-consistent with it.", "Coordinates of k are in the reciprocal axes of the conventional cell."], "structure": {"cell": {"a": 7.257, "c": 18.295}, "sites": [["Cs", "6c", 0, 0, 0.3742], ["Zr", "3a", 0, 0, 0], ["Te", "9d", 0.5, 0, 0.5], ["O", "18h", 0.1305, 0.8695, 0.1877], ["O", "18h", 0.1334, 0.8666, 0.9331]], "relaxed_in": "r²SCAN", "starting_structure": "a calculated one from the Alexandria database"}, "values": {"band_gap_eV": 3.51, "gap_type": "indirect", "valence_top_at": "near k = (0.14, 0.06, 1.46)", "conduction_bottom_at": "Γ", "least_direct_gap_eV": 3.99, "least_direct_gap_at": "Γ", "band_gap_with_spin_orbit_eV": 3.52, "least_direct_gap_with_spin_orbit_eV": 4.0}, "ground_state": {"method": "r²SCAN", "program": "dft", "energy_above_hull_meV_per_atom": 0, "band_gap_eV": 2.48, "band_gap_with_spin_orbit_eV": 2.49, "magnetic_order": "none"}, "run_times": {"this_property": ["HSE06 single point with band energies, 2 runs (18 atoms): 11 s (16 k-points, bands at 1 k-point) and 38 s (50 k-points, bands at 3 k-points) on 16 vCPUs.", "HSE06+SOC single point with band energies (18 atoms, 16 k-points, bands at 1 k-point): 55 s on 16 vCPUs (AMD EPYC).", "Together these used 28 vCPU-minutes."]}}